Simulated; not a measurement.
{"formula": "Cs2PbF4", "space_group": "I4/mmm", "property": "electric field gradients and quadrupole couplings", "method": {"name": "r²SCAN", "program": "dft", "known_error": "In our tests on 74 crystals, 83 quadrupole couplings of various elements lay typically 10% from the measured ones, and within 25% four times in five, though small ones can be far off."}, "notes": ["The gradients are for atoms at rest. Vzz is the tensor's principal value of largest size. A coupling is the size of eQVzz/h, for the isotope's tabulated quadrupole moment Q (Stone, IAEA, INDC(NDS)-0833, 2021). A site's number counts its element's sites in the structure's order.", "Spin–orbit coupling is left out, which can move the gradients at and beside Pb. In our tests it moved some heavy elements' by next to nothing, and Bi's in Bi₂Se₃ by over half.", "We haven't compared a gradient at Pb with measurement, so the known error doesn't cover it.", "The remaining notes are on the crystal's structure and ground state.", "Without spin–orbit coupling, the gap in r²SCAN of a halide of Tl or Pb is typically about 10% too narrow.", "With spin–orbit coupling a gap in r²SCAN is usually too narrow, so it needn't be nearer the real one than the gap without."], "values": {"sites": {"Cs": {"Vzz_1e21_V_per_m2": -5.86, "asymmetry": 0.0, "Vzz_axis": "along c (towards a neighbouring F)", "isotope": "133Cs", "quadrupole_coupling_size_MHz": 0.486, "highest_NQR_line_MHz": 0.104}, "Pb": {"Vzz_1e21_V_per_m2": -5.21, "asymmetry": 0.0}, "F1": {"Vzz_1e21_V_per_m2": 3.73, "asymmetry": 0.12}, "F2": {"Vzz_1e21_V_per_m2": 1.41, "asymmetry": 0.0}}}, "structure": {"cell": {"a": 4.818, "c": 14.928}, "sites": [["Cs", "4e", 0, 0, 0.3535], ["Pb", "2a", 0, 0, 0], ["F", "4c", 0, 0.5, 0], ["F", "4e", 0, 0, 0.1627]], "relaxed_in": "r²SCAN", "starting_structure": "a calculated one, made by putting other elements into a structure from the Materials Project or the Crystallography Open Database and relaxing it with the learned potential PET-OMat"}, "ground_state": {"method": "r²SCAN", "program": "dft", "energy_above_hull_meV_per_atom": 12, "magnetic_order": "none"}, "run_times": {"this_property": ["r²SCAN single point with electric field gradients (7 atoms, 243 k-points): 7 s on 4 vCPUs (Intel Xeon)."]}}